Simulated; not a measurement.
{"material": "amorphous Hf₀.₉Y₀.₁O₁.₆₇N₀.₁₉ on 4H-SiC", "family": "amorphous insulators on GaN and silicon carbide", "design": {"channel": "4H-SiC", "host": "Hf", "guest": "Y", "share": 0.1, "nitrogen": 0.1}, "what": "one cell of amorphous Hf₀.₉Y₀.₁O₁.₆₇N₀.₁₉", "formula": "Hf32Y3N7O58", "method": "Quenched from the melt with the learned potential PET-MAD, which also gave the vibrations, and relaxed with its cell in r²SCAN (our DFT code). The gap with vibrations is from one snapshot, so its difference from the gap at rest is noisy. A gap is at Γ. It passes over one filled level for every 20 anions, and up to as many empty ones that are spread over fewer than ten atoms. The optical permittivity is from r²SCAN in VASP.", "check_against_measurements": {"summary": "Barriers for holes were compared with 18 photoemission values from three groups, mostly of simple oxides on GaN. A change of insulator within one group's values was 0.63 eV off, against 1.03 eV for predicting no change, but among the metal oxides alone it was hardly better than predicting no change. Barriers for electrons failed the same check (1.6 eV off, no better than no change), and oxynitrides, the interface's own dipole and the other properties are unchecked.", "properties": {"barrier for holes": {"bar": "missed, with an error in a change of 0.63 eV, where 0.5 was allowed and predicting no change gives 1.03", "least_change_taken_as_resolved": "0.65 eV"}}, "failed": {"barrier for electrons": "an error in a change of 1.63 eV, against a bar of 0.50 and 1.60 for predicting no change"}}, "known_limit": "Against 12 measured cases on GaN and SiC, ten of this method's conduction edges were within about 0.8 eV, as often high as low. MgO's was about 3 eV too low, and that of an oxide of Al and Ti 1.5 eV too high. So a change in the barrier for electrons between insulators was no better than predicting none.", "caveats": ["By our own rule, a cell is partly crystallised if its cations' strongest Bragg peak is over half a perfect crystal's. Glassy ones have 0.15 to 0.4 of it, and some lie between.", "The hybrid's gaps of these glasses can miss those of real films by about 2 eV either way. Silica's is 9.9 eV against a measured 8.9 (Afanas'ev and Stesmans, 2000), and MgO's barriers on GaN are 2.3 eV for holes and 0.1 for electrons, against a measured 1.2 and 2.8 (Supardan and colleagues, 2019)."], "quench_ps": 13.8, "partly_crystallised": false, "density_g_cm3": 8.605, "optical_permittivity_zz": 4.337, "gap_ev": {"r2scan": 3.53, "hse06": 4.389, "dielectric_dependent_pbe0": 4.983, "dielectric_dependent_pbe0_with_vibrations": 4.806}, "cations": {"Hf": {"anions_around": 6.375, "median_bond_angstrom": 2.114}, "Y": {"anions_around": 7.0, "median_bond_angstrom": 2.275}}, "largest_force_left_ev_angstrom": 0.312, "structure_from_learned_potential": {"lattice_angstrom": [[11.071, 0.0, 0.0], [0.0, 11.071, 0.0], [0.0, 0.0, 11.071]], "sites_fractional": [["Y", 0.4998, 0.8136, 0.6333], ["O", 0.9508, 0.0717, 0.5414], ["O", 0.0277, 0.5536, 0.6513], ["Hf", 0.964, 0.2088, 0.3965], ["Hf", 0.956, 0.716, 0.4564], ["O", 0.5173, 0.8136, 0.8321], ["Hf", 0.7086, 0.4446, 0.3681], ["Hf", 0.5848, 0.0408, 0.0627], ["O", 0.4061, 0.16, 0.4325], ["O", 0.2453, 0.4802, 0.6207], ["Hf", 0.3108, 0.803, 0.3821], ["N", 0.8032, 0.6655, 0.8515], ["O", 0.412, 0.5387, 0.0975], ["Hf", 0.126, 0.9214, 0.8178], ["O", 0.6064, 0.3244, 0.2609], ["O", 0.2891, 0.7169, 0.2223], ["O", 0.6288, 0.8755, 0.4802], ["Y", 0.4961, 0.6041, 0.8846], ["O", 0.9514, 0.3185, 0.5857], ["O", 0.5755, 0.6304, 0.6913], ["Hf", 0.3108, 0.1195, 0.5937], ["Hf", 0.302, 0.3838, 0.7851], ["O", 0.0705, 0.7538, 0.8024], ["O", 0.2855, 0.8429, 0.7683], ["O", 0.3368, 0.2158, 0.1829], ["O", 0.6266, 0.2475, 0.7416], ["N", 0.3617, 0.2169, 0.7351], ["O", 0.713, 0.8746, 0.7002], ["Hf", 0.1584, 0.8511, 0.1532], ["O", 0.6169, 0.5886, 0.2662], ["Hf", 0.3779, 0.8858, 0.9314], ["O", 0.6624, 0.4703, 0.0207], ["Hf", 0.773, 0.9544, 0.5517], ["O", 0.8118, 0.7182, 0.559], ["Hf", 0.846, 0.954, 0.2236], ["Hf", 0.0996, 0.4199, 0.5214], ["Hf", 0.7349, 0.6031, 0.1183], ["Y", 0.4325, 0.3454, 0.0774], ["O", 0.8816, 0.1446, 0.2492], ["Hf", 0.7489, 0.5993, 0.6826], ["O", 0.4353, 0.0636, 0.9405], ["O", 0.4854, 0.8894, 0.0896], ["Hf", 0.9579, 0.7079, 0.9455], ["Hf", 0.5848, 0.1912, 0.399], ["Hf", 0.7504, 0.2427, 0.1587], ["Hf", 0.2782, 0.1103, 0.3038], ["O", 0.9915, 0.9066, 0.1438], ["O", 0.458, 0.0087, 0.6519], ["O", 0.1395, 0.4993, 0.1565], ["O", 0.1198, 0.8209, 0.3452], ["O", 0.0246, 0.0746, 0.8484], ["O", 0.7758, 0.058, 0.0802], ["O", 0.268, 0.3917, 0.9614], ["N", 0.0522, 0.3542, 0.3503], ["O", 0.3233, 0.7253, 0.5496], ["O", 0.2047, 0.9366, 0.9812], ["O", 0.4868, 0.4066, 0.8635], ["Hf", 0.0301, 0.1731, 0.689], ["Hf", 0.9966, 0.5006, 0.2531], ["O", 0.0671, 0.5757, 0.4122], ["N", 0.8831, 0.8884, 0.4041], ["Hf", 0.6845, 0.7494, 0.3562], ["O", 0.6323, 0.0966, 0.2451], ["N", 0.6631, 0.0199, 0.8884], ["O", 0.2722, 0.9679, 0.4668], ["O", 0.6883, 0.114, 0.5333], ["O", 0.1212, 0.719, 0.0423], ["O", 0.765, 0.482, 0.5376], ["O", 0.7918, 0.2798, 0.4122], ["O", 0.105, 0.3233, 0.7739], ["O", 0.4862, 0.7673, 0.3378], ["O", 0.0503, 0.5408, 0.9156], ["O", 0.2949, 0.5843, 0.8185], ["O", 0.2976, 0.9504, 0.2334], ["O", 0.0768, 0.7953, 0.5742], ["O", 0.1662, 0.2331, 0.5468], ["O", 0.8343, 0.6158, 0.3391], ["O", 0.612, 0.7004, 0.0205], ["Hf", 0.9759, 0.4491, 0.7884], ["Hf", 0.7529, 0.3005, 0.6097], ["O", 0.8215, 0.4163, 0.2119], ["O", 0.1524, 0.0264, 0.6592], ["O", 0.1004, 0.0857, 0.3429], ["N", 0.7235, 0.8158, 0.1998], ["Hf", 0.2284, 0.5671, 0.0206], ["O", 0.595, 0.2282, 0.0338], ["Hf", 0.8422, 0.0804, 0.9053], ["Hf", 0.7046, 0.8298, 0.8727], ["Hf", 0.2, 0.6652, 0.6801], ["Hf", 0.5157, 0.114, 0.7838], ["N", 0.7911, 0.4248, 0.7641], ["O", 0.8491, 0.167, 0.7352], ["O", 0.596, 0.3436, 0.4959], ["O", 0.8804, 0.8894, 0.9188], ["Hf", 0.4671, 0.7105, 0.1578], ["O", 0.3572, 0.7202, 0.9983], ["O", 0.82, 0.2587, 0.9778], ["Hf", 0.0837, 0.954, 0.4786], ["Hf", 0.6774, 0.3486, 0.8901], ["O", 0.9103, 0.6223, 0.1036]]}, "structure_after_r2scan": {"lattice_angstrom": [[11.095, 0.448, -0.024], [0.448, 11.31, 0.471], [-0.024, 0.471, 10.809]], "sites_fractional": [["Y", 0.4687, 0.8387, 0.623], ["O", 0.969, 0.0971, 0.5406], ["O", 0.9483, 0.5314, 0.6598], ["Hf", 0.9688, 0.2371, 0.3969], ["Hf", 0.9731, 0.7478, 0.4595], ["O", 0.5129, 0.8734, 0.8214], ["Hf", 0.6824, 0.4411, 0.3544], ["Hf", 0.5806, 0.0099, 0.1058], ["O", 0.3966, 0.1786, 0.4315], ["O", 0.21, 0.4857, 0.6468], ["Hf", 0.3134, 0.7793, 0.3802], ["N", 0.8131, 0.6126, 0.8677], ["O", 0.401, 0.5145, 0.1346], ["Hf", 0.1371, 0.8948, 0.7852], ["O", 0.5833, 0.333, 0.2501], ["O", 0.2892, 0.7077, 0.2226], ["O", 0.6309, 0.8553, 0.4852], ["Y", 0.4858, 0.6033, 0.8592], ["O", 0.9302, 0.3097, 0.5862], ["O", 0.6094, 0.6936, 0.7199], ["Hf", 0.3104, 0.1504, 0.5995], ["Hf", 0.2957, 0.3779, 0.7963], ["O", 0.0817, 0.7321, 0.8087], ["O", 0.3056, 0.8133, 0.7573], ["O", 0.4476, 0.1377, 0.2055], ["O", 0.621, 0.2095, 0.7465], ["N", 0.3598, 0.2134, 0.7539], ["O", 0.7505, 0.934, 0.7268], ["Hf", 0.1481, 0.8455, 0.1443], ["O", 0.6417, 0.6008, 0.2264], ["Hf", 0.3804, 0.8814, 0.9507], ["O", 0.5894, 0.4644, 0.9862], ["Hf", 0.7652, 0.9396, 0.5458], ["O", 0.8397, 0.7514, 0.5823], ["Hf", 0.8507, 0.9905, 0.2318], ["Hf", 0.0625, 0.4343, 0.549], ["Hf", 0.7396, 0.5436, 0.049], ["Y", 0.4534, 0.3281, 0.0964], ["O", 0.9027, 0.1712, 0.2482], ["Hf", 0.7582, 0.5959, 0.6531], ["O", 0.4252, 0.0513, 0.9634], ["O", 0.482, 0.8596, 0.1055], ["Hf", 0.9631, 0.681, 0.9483], ["Hf", 0.5728, 0.1946, 0.3821], ["Hf", 0.7632, 0.2495, 0.1313], ["Hf", 0.308, 0.0749, 0.3047], ["O", 0.9859, 0.9155, 0.1443], ["O", 0.4556, 0.0282, 0.6417], ["O", 0.1567, 0.4797, 0.1822], ["O", 0.1266, 0.8333, 0.3526], ["O", 0.0142, 0.0232, 0.8242], ["O", 0.839, 0.1055, 0.0449], ["O", 0.2887, 0.3767, 0.9815], ["N", 0.0065, 0.4056, 0.3708], ["O", 0.3382, 0.7001, 0.5527], ["O", 0.1979, 0.9062, 0.9632], ["O", 0.4729, 0.4188, 0.7958], ["Hf", 0.0282, 0.1736, 0.7002], ["Hf", 0.0167, 0.5519, 0.2629], ["O", 0.0898, 0.601, 0.4391], ["N", 0.9111, 0.9293, 0.4145], ["Hf", 0.6846, 0.7468, 0.3395], ["O", 0.6811, 0.1129, 0.2405], ["N", 0.6598, 0.9854, 0.9394], ["O", 0.3173, 0.9454, 0.449], ["O", 0.6859, 0.1071, 0.5145], ["O", 0.1075, 0.695, 0.0719], ["O", 0.7018, 0.5731, 0.4757], ["O", 0.7893, 0.2946, 0.4151], ["O", 0.0681, 0.3137, 0.795], ["O", 0.4901, 0.7435, 0.3347], ["O", 0.0552, 0.5155, 0.9249], ["O", 0.291, 0.5731, 0.8347], ["O", 0.2772, 0.9479, 0.2025], ["O", 0.1025, 0.8215, 0.5949], ["O", 0.1551, 0.2639, 0.5664], ["O", 0.8731, 0.6844, 0.3339], ["O", 0.6127, 0.6898, 0.9977], ["Hf", 0.9327, 0.4359, 0.8354], ["Hf", 0.7468, 0.2687, 0.608], ["O", 0.7848, 0.4125, 0.1958], ["O", 0.1759, 0.0356, 0.6486], ["O", 0.1379, 0.1193, 0.3573], ["N", 0.7065, 0.8848, 0.2155], ["Hf", 0.2377, 0.5501, 0.0393], ["O", 0.6106, 0.2256, 0.0152], ["Hf", 0.8331, 0.0277, 0.8881], ["Hf", 0.6936, 0.8065, 0.8681], ["Hf", 0.2119, 0.6597, 0.6844], ["Hf", 0.5172, 0.0792, 0.8039], ["N", 0.7412, 0.4188, 0.7153], ["O", 0.847, 0.1703, 0.7549], ["O", 0.5887, 0.3374, 0.4871], ["O", 0.865, 0.842, 0.9285], ["Hf", 0.4703, 0.6772, 0.1583], ["O", 0.3676, 0.7025, 0.9939], ["O", 0.8094, 0.3657, 0.966], ["Hf", 0.0921, 0.9749, 0.4759], ["Hf", 0.6402, 0.3447, 0.8551], ["O", 0.8977, 0.6002, 0.111]]}, "run_times": ["r²SCAN and HSE06 on the channel's crystal in our DFT code (8 atoms): 8 s on 16 vCPUs (Intel Xeon).", "melt, quench and vibrations of the glass with PET-MAD, 6 runs (100 atoms): 1,628 to 2,664 s each on 4 vCPUs (AMD EPYC).", "r²SCAN relaxation of the glass in our DFT code, 6 runs (100 atoms): 300 to 1,150 s each on 16 vCPUs (Intel Xeon).", "levels of the glass in our DFT code, once with HSE06 and twice with dielectric-dependent PBE0, 6 runs (100 atoms): 595 to 1,118 s each on 16 vCPUs (Intel Xeon).", "melt and quench of the insulator on the channel with PET-MAD, 10 runs (271 atoms): 1,139 to 1,731 s each on 16 vCPUs (AMD EPYC).", "r²SCAN relaxation of the stack in our DFT code, 10 runs (367 atoms): 329 to 711 s each on 16 vCPUs (Intel Xeon)."]}